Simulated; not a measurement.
{"formula": "C26H24N6O4", "space_group": "P-1", "property": "spin–orbit splittings at the band edges", "method": {"name": "r²SCAN with spin–orbit coupling", "program": "dft", "known_error": "In our tests on 11 semiconductors with no atom heavier than tellurium, r²SCAN's split-off energies were typically 5% under the measured ones (in Carrier and Wei, arXiv:cond-mat/0403409), while its gaps are usually too narrow, and its spin splittings have had only one test against measurement (Sakano et al., arXiv:1205.3005)."}, "notes": ["The bands, and so the gap, were made self-consistent with spin–orbit coupling, with no atom moved.", "The crystal has an inversion, which with time reversal keeps every level twofold, so no band's spins are split.", "Coordinates of k are in the reciprocal axes of the conventional cell.", "The remaining notes are on the crystal's structure and ground state.", "In a crystal of molecules, the gap in r²SCAN+rVV10 was typically 35 to 45% narrower than by G₀W₀ in our tests."], "structure": {"cell": {"a": 6.292, "b": 6.92, "c": 13.872, "alpha": 86.97, "beta": 99.3, "gamma": 113.12}, "sites": [["C", "2i", 0.1065, 0.309, 0.2943], ["C", "2i", 0.0761, 0.7354, 0.9034], ["C", "2i", 0.1384, 0.249, 0.1288], ["C", "2i", 0.1151, 0.6014, 0.5024], ["C", "2i", 0.1083, 0.6754, 0.7382], ["C", "2i", 0.2292, 0.2719, 0.2277], ["C", "2i", 0.1992, 0.6961, 0.8364], ["C", "2i", 0.2824, 0.2299, 0.7319], ["C", "2i", 0.3029, 0.8245, 0.1987], ["C", "2i", 0.3655, 0.2455, 0.8313], ["C", "2i", 0.3872, 0.8431, 0.2975], ["C", "2i", 0.4075, 0.1863, 0.6684], ["C", "2i", 0.4257, 0.779, 0.1337], ["H", "2i", 0.1793, 0.3294, 0.3712], ["H", "2i", 0.1227, 0.2519, 0.7035], ["H", "2i", 0.143, 0.8454, 0.1703], ["H", "2i", 0.2303, 0.219, 0.0753], ["H", "2i", 0.1913, 0.2246, 0.5462], ["H", "2i", 0.2046, 0.6461, 0.6865], ["H", "2i", 0.2586, 0.014, 0.5387], ["H", "2i", 0.2721, 0.2793, 0.8831], ["H", "2i", 0.2941, 0.8783, 0.349], ["H", "2i", 0.3961, 0.2612, 0.2532], ["H", "2i", 0.3643, 0.683, 0.8632], ["H", "2i", 0.4629, 0.2596, 0.5259], ["O", "2i", 0.0902, 0.7727, 0.4849], ["O", "2i", 0.3041, 0.5782, 0.5233], ["N", "2i", 0.1536, 0.7603, 0.0047], ["N", "2i", 0.3251, 0.1696, 0.5641], ["N", "2i", 0.3516, 0.7548, 0.0321]], "relaxed_in": "r²SCAN+rVV10", "starting_structure": "a measured one from the Crystallography Open Database"}, "values": {"r²SCAN_gap_without_the_coupling_eV": 2.08, "r²SCAN_gap_with_the_coupling_eV": 2.08, "valence_top_at": "near k = (−0.42, 0.33, 0.54)", "conduction_bottom_at": "Γ", "valence_spin_splitting_meV": 0, "valence_spin_splitting_coefficient_α_eV_Å": 0, "conduction_spin_splitting_meV": 0, "conduction_spin_splitting_coefficient_α_eV_Å": 0}, "ground_state": {"method": "r²SCAN+rVV10", "program": "dft", "energy_above_hull_meV_per_atom": 229, "magnetic_order": "none"}, "notes_on_the_results": {"notes": ["Without the coupling, the valence edge at the zone-boundary point k = (−0.5, 0.5, 0.5) has three levels within 292 meV. With it, the second pair of levels there lies 59 meV lower than the first, and the third 292 meV lower. The closest fit to one threefold level has a split-off energy of under 1 meV. That doesn't count as a value, since unrelated levels can fit so small an energy by chance.", "Without the coupling, the conduction edge isn't a threefold level that lies clear of the other bands, so it gets no split-off energy.", "The remaining notes are on the crystal's structure and ground state.", "Its volume ends 6% smaller than in the measured structure from which it began. The calculation leaves out thermal and zero-point expansion."]}, "run_times": {"this_property": ["r²SCAN single point, 2 runs (60 atoms): 6 s (24 k-points) and 24 s (90 k-points) on 16 vCPUs.", "r²SCAN single point with band energies, 2 runs (60 atoms, 24 k-points): 21 s (bands at 45 k-points) and 30 s (bands at 91 k-points) on 16 vCPUs (Intel Xeon).", "r²SCAN+SOC single point with band energies (60 atoms, 24 k-points, with a search for the band edges over many further k-points): 25 s on 16 vCPUs (AMD EPYC).", "Together these used 28 vCPU-minutes."]}}